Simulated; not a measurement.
{"formula": "UTe2Br2", "space_group": "C2/m", "property": "refractive index and optical absorption", "method": {"name": "r²SCAN+rVV10 by independent particles, moved to HSE06's gap, without excitons, local fields, phonons or spin–orbit coupling", "program": "dft", "known_error": "We have no test on magnets, and in our tests on 54 other crystals with direct gaps over 1.2 eV, it missed the refractive index measured below the gap by 3% on average."}, "notes": ["Spin–orbit coupling, which is left out, splits a partly filled f shell, and may change the gap and this spectrum markedly.", "The onsets share the error of HSE06's gap. We have no test on such magnets, and in our tests on four magnetic dioxides of actinides HSE06 missed the measured gap by 0.3 eV on average.", "The remaining notes are on the crystal's structure and ground state.", "A partly filled 5f shell has several states in r²SCAN, and a calculation can end in one that is up to 0.1 eV per atom above the lowest, with another gap and another ranking of the magnetic orders.", "The ground state's moments on uranium are the spins alone, without the orbital moments that spin–orbit coupling brings. The real moments on uranium, and their order, may be quite different, or they may vanish.", "r²SCAN puts the filled 5f levels of uranium too high and the empty ones too low, so the real gap may be much wider than r²SCAN's, as it was by 1.5 to 2 eV in our tests of three dioxides.", "r²SCAN+rVV10 can choose the wrong magnetic order, or give one to a crystal that really has none."], "structure": {"cell": {"a": 7.239, "b": 13.854, "c": 7.379, "beta": 113.2}, "sites": [["U", "4g", 0, 0.1501, 0], ["Te", "4i", 0.1371, 0, 0.3545], ["Te", "4i", 0.3589, 0, 0.1319], ["Br", "8j", 0.2159, 0.2135, 0.7521]], "relaxed_in": "r²SCAN+rVV10", "starting_structure": "a calculated one, made by putting other elements into a structure from the Materials Project or the Crystallography Open Database and relaxing it with the learned potential PET-OMat"}, "values": {"refractive_index_at_long_wavelengths": 2.91, "electronic_permittivity": 8.48, "refractive_index_at_589_nm": 3.15, "refractive_index_at_589_nm_by_polarisation": {"at 56° from c": 2.61, "along b": 2.64, "at 33° from a": 4.02}, "birefringence_at_long_wavelengths": 0.57, "birefringence_at_589_nm": 1.409, "abbe_number": null, "onset_of_direct_absorption_at_1_per_μm_eV": 1.05, "onset_above_band_gap_eV": 0.16, "onset_of_direct_absorption_at_10_per_μm_eV": 1.32, "direct_absorption_at_589_nm_per_μm": 17, "efficiency_of_an_ideal_solar_cell_0.5_μm_thick_by_direct_absorption_percent": 25.2}, "ground_state": {"method": "r²SCAN+rVV10", "program": "dft", "energy_above_hull_meV_per_atom": 22, "magnetic_order": "antiferromagnetic"}, "notes_on_the_results": {"notes": ["Every transition is moved up by 0.43 eV, which makes the least direct gap 1.04 eV, as in HSE06. The band gap in HSE06 is 0.90 eV, and without phonons nothing is absorbed between the two.", "The transition across r²SCAN+rVV10's least direct gap is weak: its Kane energy 2|p|²/m is 0.04 eV, as a mean over polarisations. The first transition at that point whose mean Kane energy is 1 eV or more lies 2.19 eV higher.", "Some polarisation reaches 1 per μm at 1.04 eV, and at 1.23 eV all of them do, a spread of 0.19 eV. The first polarisation lies along b and the last at 30° from a, 90° apart.", "Up to 8 eV, the mean ε₂, smoothed by 0.1 eV, has peaks of 5.2 at 1.4 eV, 4.9 at 2.2 eV and 9.4 at 3.1 eV.", "Light of 589 nm lies above the direct gap, so the index there is the real part of a complex one, which we haven't tested and which can change fast with the wavelength. The mean index doesn't rise from 656 nm to 486, where it is 2.94 and 2.91, so it has no Abbe number.", "Sunlight (AM1.5G) offers 52.1 mA/cm² above the band gap of 0.90 eV, of which a film 500 nm thick on a mirror, with no reflection at its front, absorbs 45.3 by direct transitions. With only the radiative loss of a perfect absorber with that gap, a film's efficiency would be 25.2%.", "In a magnet one shift for all transitions is crude, and those within an ion's own shell, which colour many such crystals, are missing. Local fields would lower the index and the absorption most for light polarised perpendicular to its layers. In our tests on four layered semiconductors, that index less the one within the layers was 0.2 to 0.6 too high, so a large birefringence may be half the real one, and a small one many times too small or of the wrong sign. With uranium, spin–orbit coupling could lower the edge by anything from almost nothing to about 1.2 eV, and no value from this spectrum is corrected for that. If p, d or f levels of uranium and Te form a band edge, spin–orbit coupling mixes them, which can brighten a weak or forbidden transition, though not one that parity forbids, and can shrink the spread between polarisations. r²SCAN+rVV10 misplaces the f levels of uranium, so the transitions from or to them are unreliable."]}, "run_times": {"this_property": ["HSE06 single point with band energies, 2 runs (20 atoms, 12 k-points, bands at 7 k-points, spin-polarised): 12 min each on 32 vCPUs (Intel Xeon).", "PBEsol+U single point, 2 runs (20 atoms, 4 k-points, spin-polarised): 33 to 52 s each on 4 vCPUs (Intel Xeon).", "PBEsol+U search for the lowest filling of the orbitals (20 atoms, 4 k-points, spin-polarised, light settings): 2.1 min on 4 vCPUs (Intel Xeon).", "r²SCAN+rVV10 single point with independent-particle optics, 2 runs (20 atoms, 75 k-points, spin-polarised): 2.2 min (1 k-point for the optics, 81 empty bands) and 88 min (164 empty bands, k·p interpolation between the k-points) on 16 vCPUs (Intel Xeon).", "Together these used 37 vCPU-hours."]}}